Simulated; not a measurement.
{"formula": "RhSi", "space_group": "P2_1/c", "property": "relaxed structure and ground state", "method": {"name": "vdW-DF2", "program": "VASP 6.6.1", "in_general": "The crystal is relaxed with density functional theory in VASP, a plane-wave PAW code, using vdW-DF2, a nonlocal van der Waals functional, with spin. DFT starts from a learned potential's guess (PET-MAD or PET-OMat) where that lies near the starting structure, and from the starting structure too where the guess goes far. A few collinear magnetic orders are tried wherever a moment survives, and the relaxation keeps the starting symmetry unless such an order lowers it. All this is at 0 K, for perfectly ordered crystals, without zero-point energy, spin–orbit coupling or a Hubbard U. VASP gives the energies, forces and stresses, and our own optimiser moves the atoms and the cell, with the stress corrected for the finite cutoff."}, "structure": {"cell": {"a": 4.75, "b": 4.633, "c": 5.906, "beta": 113.38}, "sites": [["Rh", "4e", 0.2029, 0.1311, 0.3634], ["Si", "4e", 0.2798, 0.6403, 0.5357]], "relaxed_in": "vdW-DF2", "starting_structure": "a measured one from the Crystallography Open Database", "before_relaxation": {"space_group": "P2_1/c", "cell": {"a": 4.588, "b": 4.568, "c": 5.535, "beta": 115.92}, "sites": [["Rh", "4e", 0.1994, 0.1499, 0.3994], ["Si", "4e", 0.303, 0.638, 0.606]]}}, "values": {"volume_Å3_per_atom": 14.91, "density_g_per_cm3": 7.29, "formation_energy_eV_per_atom": -0.456, "band_gap_eV": 0.0, "magnetic_order": "none"}, "measured": ["Measured at an unlisted temperature: a = 4.588 Å, b = 4.568 Å, c = 5.535 Å and β = 115.92° (Schellenberg et al., Journal of the Less-Common Metals 109, 261, 1985; COD 1540903). The relaxed volume is 14.3% larger. In the measured cell, the relaxed fractional coordinates put the farthest atom 0.36 Å from its measured place."], "notes_on_the_results": {"notes": ["Relaxed RhSi: space group P2_1/c, 8 atoms in the primitive cell, 14.91 Å³ per atom, 7.29 g/cm³", "Neighbours: Rh has 6 Si at 2.45 to 2.80 Å and 6 Rh at 2.90 to 3.20 Å. Si has 6 Rh at 2.45 to 2.80 Å and 2 Si at 2.64 and 2.84 Å.", "DFT ends in this structure both from the starting structure and from a learned potential's guess.", "Formation energy: −0.456 eV per atom, from fcc Rh (space group Fm-3m) and Si (space group Fd-3m).", "Magnetism: no moments. No lower state came from starting with parallel spins.", "Band gap (vdW-DF2): none, as the valence and conduction bands overlap, by at least 0.37 eV. The density of states at the Fermi level, averaged over about 0.1 eV, is 0.20 per eV per atom."]}, "run_times": {"this_calculation": ["VASP, vdW-DF2 single point, 5 runs (8 atoms): from 49 s (48 k-points, spin-polarised, light settings) to 2.0 min (420 k-points) on 16 vCPUs, summing to 6.5 min.", "The learned potential PET-OMat, finite-difference Hessian to precondition DFT's relaxation, 3 runs (8 atoms): 10 to 13 s each on 4 vCPUs (AMD EPYC), summing to 35 s.", "VASP, vdW-DF2 relaxation, 3 runs (8 atoms): from 1.8 min (72 k-points, 3 steps) to 4.6 min (72 k-points, 10 steps) on 16 vCPUs (AMD EPYC), summing to 9.8 min.", "VASP, vdW-DF2 single point with band energies (8 atoms, 392 k-points, bands at 1,289 k-points): 9.2 min on 16 vCPUs (AMD EPYC).", "Together these used 6.8 vCPU-hours."]}}